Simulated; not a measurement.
{"formula": "CdZnTe2", "space_group": "P3m1", "property": "orbital make-up of the electronic states", "method": {"name": "r²SCAN+rVV10, with Löwdin's projections of the states", "program": "our DFT code", "known_error": "In our tests on 61 crystals, our DFT code and VASP agreed within 0.05 eV on a centre and 1 point on a share nine times in ten, but another choice of orbitals often changes a share by 10 to 60% of itself, and typically moves a centre by 0.1 eV, or by 0.3 for an early metal's d and 0.7 for a metal's p."}, "notes": ["Our DFT code projects the states on free atoms' orbitals, made orthogonal by Löwdin's method, and our own script averages over energy, so counts and shares are approximate.", "A shell's centre is the mean energy of the middle 80% of its filled states, over all its element's atoms, and its marks are the means around their 10% and 90% points. Its count includes its share of the bonds, so a formally empty shell has one too.", "In our tests against measurement (in arXiv:1505.05245 and arXiv:2007.11150), r²SCAN put the d states of Zn and Cd 1.6 to 3.2 eV too high.", "Energies are from the valence-band top, and states are counted down to −17 eV. A shell may have gaps between its marks, so its centre is a mean and needn't be a level. Weight in a distant band can pull a mark far out, and the centre too.", "The shares of the highest filled and the lowest empty state are means over any states that are degenerate with them. Those within 0.3 eV can differ, since a flatter band nearby can outweigh that state.", "These states are calculated without spin–orbit coupling, which would split Te 5p.", "The remaining notes are on the crystal's structure and ground state.", "The gap in r²SCAN+rVV10 is typically 20 to 30% too narrow, by our tests.", "With spin–orbit coupling a gap in r²SCAN+rVV10 is usually too narrow, so it needn't be nearer the real one than the gap without."], "caution": "Some of these results are doubtful; see the notes after them.", "values": {"filled_shells": {"Cd 4d": {"electrons_per_atom": 10.0, "centre_eV": -8.46, "lower_mark_eV": -8.7, "upper_mark_eV": -8.2}, "Zn 3d": {"electrons_per_atom": 10.0, "centre_eV": -6.98, "lower_mark_eV": -7.1, "upper_mark_eV": -6.8}, "Te 5s": {"electrons_per_atom": 1.9, "centre_eV": -11.09, "lower_mark_eV": -11.6, "upper_mark_eV": -7.7}, "Te 5p": {"electrons_per_atom": 5.1, "centre_eV": -2.32, "lower_mark_eV": -4.9, "upper_mark_eV": -0.9}}, "shares_within_0.3_eV_of_the_valence_band_top_percent": {"Te 5p": 93, "Cd 4d": 3, "Zn 3d": 1, "the rest": 3}, "shares_within_0.3_eV_of_the_conduction_band_bottom_percent": {"Te 5s": 24, "Te 5p": 11, "the rest": 65}, "shares_of_the_highest_filled_state_percent": {"Te 5p": 94, "Cd 4d": 3, "Zn 3d": 1, "the rest": 1}, "shares_of_the_lowest_empty_state_percent": {"Te 5s": 28, "Te 5p": 2, "the rest": 70}}, "structure": {"cell": {"a": 4.434, "c": 7.355}, "sites": [["Cd", "1a", 0, 0, 0], ["Zn", "1b", "1/3", "2/3", 0.4924], ["Te", "1a", 0, 0, 0.3819], ["Te", "1b", "1/3", "2/3", 0.8508]], "relaxed_in": "r²SCAN+rVV10", "starting_structure": "a calculated one from the Alexandria database"}, "ground_state": {"method": "r²SCAN+rVV10", "program": "our DFT code", "energy_above_hull_meV_per_atom": 25, "magnetic_order": "none"}, "notes_on_the_results": {"notes": ["At the conduction-band bottom the band is so light that few k-points lie near it, so the shares within 0.3 eV of it may be off by 10 points.", "The rest of the states lies in shells that aren't named, such as most elements' outer s, or in no orbital, as between the atoms. At the conduction-band bottom it is so large that the named shells are a poor description. Most metals' empty p shells aren't projected on, so their neighbours' counts and shares take in part of that weight.", "The remaining notes are on the crystal's structure and ground state.", "Another structure of this formula, one from the Materials Project in space group I-42d, lies 22 meV per atom below the crystal."]}, "run_times": {"this_property": ["Our DFT code, r²SCAN+rVV10 single point with density of states (4 atoms, 196 k-points, 1,800-point k-mesh for the density of states): 34 s on 4 vCPUs (AMD EPYC)."]}}